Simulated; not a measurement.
{"formula": "Rb2KUO4", "space_group": "C2/m", "property": "magnetic ground state among collinear orders", "method": {"name": "r²SCAN+U (U = 1 eV on uranium)", "program": "dft", "known_error": "On oxides and halides of Ce and uranium we have tested it on only two measured magnets, which are too few to give its error."}, "notes": ["The moments are spins alone, and a site's is that within a sphere whose radius is about 0.4 of its atom's shortest bond.", "A label such as O2 counts that element's sites, in the structure's order.", "The values with spin–orbit coupling rest on a further run, with no atom moved and the spins started along c. All the others leave it out. A small change in an actinide's spin doesn't show that the coupling matters little.", "The moments on uranium are the spins alone, without the orbital moment, which opposes the spin and is usually as large or larger. The real moments on uranium, and their order, may be quite different, or they may vanish.", "In our tests on UO₂, CeO₂ and CeF₃, the gap in r²SCAN+U was about 1 to 3 eV too narrow (against the measured gaps in Chen and Kaltsoyannis, J. Phys. Chem. C 126, 11426, 2022; Lukens et al., Chemical Science, 2023; and Itoh et al., Journal of Luminescence, 2009).", "With spin–orbit coupling a gap in r²SCAN+U is usually too narrow, so it needn't be nearer the real one than the gap without."], "caution": "Some of these results are doubtful; see the notes after them.", "values": {"magnetic_order": "antiferromagnetic", "kind_of_order_is_decided_in_this_method": true, "net_moment_μB_per_formula_unit": 0.0, "site_moments_μB": {"U": [0.85, -0.85], "O2": [0.04, -0.04]}, "with_spin_orbit": {"sizes_of_spin_moments_μB": {"U": 0.79}}, "without_it_on_the_same_k_points": {"sizes_of_spin_moments_μB": {"U": 0.85}}, "list_of_orders": [{"order": "the ground state's order (spins opposed in all of the U–U pairs at 3.60 Å, none at 6.59 Å and half at 6.69 Å)", "energy_meV_per_magnetic_atom": -3.4}, {"order": "spins opposed in all of the U–U pairs at 3.60 Å, all at 6.59 Å and half at 6.69 Å", "energy_meV_per_magnetic_atom": -3.4}, {"order": "spins opposed in half of the U–U pairs at 3.60 Å, all at 6.59 Å and 1/4 at 6.69 Å", "energy_meV_per_magnetic_atom": -1.7}, {"order": "parallel spins", "energy_meV_per_magnetic_atom": 0}]}, "structure": {"cell": {"a": 12.884, "b": 3.599, "c": 6.591, "beta": 103.33}, "sites": [["Rb", "4i", 0.262, 0, 0.7616], ["K", "2a", 0, 0, 0], ["U", "2d", 0, 0.5, 0.5], ["O", "4i", 0.0906, 0, 0.4125], ["O", "4i", 0.4026, 0, 0.2103]], "relaxed_in": "r²SCAN+U (U = 1 eV on uranium)", "starting_structure": "a calculated one from the Alexandria database"}, "ground_state": {"method": "r²SCAN+U", "program": "dft", "energy_above_hull_meV_per_atom": 0}, "notes_on_the_results": {"notes": ["By their coarse meshes of k-points, the list's energies can be several meV off.", "Spins are opposed in all of the U–U pairs at 3.60 Å. The spins form alternating (110) layers, 3.5 Å apart.", "This is the lowest state found from eight collinear starts. The list's distances and energies, per U, are from rougher runs with fewer k-points, on the structure relaxed from parallel spins. With the full k-points, and relaxed only where that promised a gain, this state lies 3.4 meV per U below parallel spins. Relaxing this order promised next to no gain, so its structure is the one to which the parallel start relaxed. The list leaves out further states, from 0.0 up.", "The electrons with a U may settle in several states, and this is the lowest that a search found in this cell."]}}